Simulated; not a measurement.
{"formula": "Ti2PtCu", "space_group": "P4/mmm", "property": "Bader charges", "method": {"name": "r²SCAN, with Bader's analysis of the density", "program": "our DFT code", "known_error": "In our tests on over 100 crystals, our DFT code's and VASP's mean charges of an element differed by 0.01 e in the median, and by about 0.3 e at most, in perchlorates, where our DFT code's match a calculation with all the electrons."}, "notes": ["A Bader charge is not an oxidation state: in a salt it's usually smaller, and in an alloy it also counts how the atoms share the space.", "Our own script averages the atoms' charges, and gives any maximum of the density on a bond between two like atoms of a non-metal or metalloid to those atoms.", "Electrons between the atoms, as in an electride, count as an atom's unless the density has a maximum there.", "The values leave out spin–orbit coupling.", "The remaining notes are on the crystal's structure and ground state.", "r²SCAN can give a metal moments that are too large, or that the real one lacks, and can choose the wrong order."], "values": {"mean_charges_e": {"Ti": 1.25, "Pt": -1.84, "Cu": -0.66}, "mean_basin_volumes_Å3": {"Ti": 10.6, "Pt": 23.1, "Cu": 15.0}}, "structure": {"cell": {"a": 3.933, "c": 3.826}, "sites": [["Ti", "2e", 0, 0.5, 0.5], ["Pt", "1a", 0, 0, 0], ["Cu", "1c", 0.5, 0.5, 0]], "relaxed_in": "r²SCAN", "starting_structure": "a calculated one from the Alexandria database"}, "ground_state": {"method": "r²SCAN", "program": "our DFT code", "energy_above_hull_meV_per_atom": 61, "magnetic_order": "antiferromagnetic"}, "run_times": {"this_property": ["Our DFT code, r²SCAN single point with Bader charges (8 atoms, 1,728 k-points, spin-polarised): 23 s on 16 vCPUs (AMD EPYC)."]}}